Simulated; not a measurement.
{"formula": "Li3Mn3CrO8", "space_group": "C2/m", "property": "band gap", "method": {"name": "HSE06, without phonons or spin–orbit coupling", "program": "dft", "known_error": "In our tests on 44 magnetic insulators of 3d metals, HSE06 missed the measured gap, mostly an edge of absorption, by 0.7 eV on average, and was usually too wide."}, "notes": ["Whether the gap is direct is judged in the zone of the magnetic cell, which is twice as large as the crystal's primitive cell and folds its bands.", "The remaining notes are on the crystal's structure and ground state.", "r²SCAN+U can choose the wrong magnetic order, or give one to a crystal that really has none."], "caution": "The crystal's structure or ground state is in some doubt; see the notes after the results.", "values": {"band_gap_eV": 2.03, "gap_type": "indirect", "least_direct_gap_eV": 2.09, "sizes_of_the_largest_moments_within_atomic_spheres_μB": {"Mn": 3.33, "Cr": 2.4, "O": 0.13}}, "structure": {"cell": {"a": 10.017, "b": 5.885, "c": 6.022, "beta": 126.38}, "sites": [["Li", "2a", 0, 0, 0], ["Li", "4e", 0.25, 0.25, 0], ["Mn", "2d", 0, 0.5, 0.5], ["Mn", "4f", 0.25, 0.25, 0.5], ["Cr", "2c", 0, 0, 0.5], ["O", "4i", 0.2422, 0, 0.7018], ["O", "4i", 0.2642, 0, 0.2484], ["O", "8j", 0.0085, 0.254, 0.2927]], "relaxed_in": "r²SCAN+U (U = 1.7 eV on Mn and 1 eV on Cr)", "starting_structure": "a calculated one from the Alexandria database"}, "ground_state": {"method": "r²SCAN+U", "program": "dft", "energy_above_hull_meV_per_atom": 81, "band_gap_eV": 0.8, "magnetic_order": "antiferromagnetic", "kind_of_order_is_decided_in_this_method": false}, "notes_on_the_results": {"notes": ["The remaining notes are on the crystal's structure and ground state.", "The magnetic order is undecided, since the lowest states are too close to rank with confidence."]}, "run_times": {"this_property": ["HSE06 single point with band energies (30 atoms, 24 k-points, bands at 3 k-points, spin-polarised): 1.8 min on 16 vCPUs (Intel Xeon)."]}}